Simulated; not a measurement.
{"formula": "Ni7SiAs2P2", "space_group": "I4/mmm", "property": "relaxed structure and formation energy", "method": {"name": "r²SCAN", "program": "dft", "known_error": "On compounds other than oxides and halides in our tests, it missed measured formation enthalpies by 0.06 eV per atom and volumes by 1.6% on average. Its competing phases and elements may have used any of our builds. Put on one zero, their energies agreed within 0.13 meV per atom in nine of ten, but about one magnetic run in fifty ended in another state."}, "notes": ["A learned potential took the relaxation's first steps, and DFT finished it. No distortion of lower symmetry was looked for, except any that an order of spins or orbitals brings, so the crystal may be unstable against one.", "The hull is built from a list of measured and predicted phases of these elements, in the same method. Most of those were relaxed by a learned potential and then loosely by DFT, which in a few left the potential's cell as it was.", "In our tests the cohesive energies of 22 transition metals missed by 0.4 eV per atom on average, and a compound carries its elements' errors in proportion.", "The states at the Fermi level are averaged over about 0.1 eV.", "A label such as Ni1 counts that element's sites, in the structure's order.", "Our list of phases has no other structure of this formula, so none was compared."], "structure": {"cell": {"a": 3.442, "c": 26.825}, "sites": [["Ni", "2a", 0, 0, 0], ["Ni", "4e", 0, 0, 0.1976], ["Ni", "8g", 0, 0.5, 0.0659], ["Si", "2b", 0, 0, 0.5], ["As", "4e", 0, 0, 0.2863], ["P", "4e", 0, 0, 0.1162]], "relaxed_in": "r²SCAN", "before_relaxation": {"source": "a calculated one from the Alexandria database", "space_group": "I4/mmm", "cell": {"a": 3.475, "c": 27.069}, "sites": [["Ni", "2a", 0, 0, 0], ["Ni", "4e", 0, 0, 0.1972], ["Ni", "8g", 0, 0.5, 0.0663], ["Si", "2b", 0, 0, 0.5], ["As", "4e", 0, 0, 0.2865], ["P", "4e", 0, 0, 0.1166]]}}, "values": {"formation_energy_eV_per_atom": -0.376, "energy_above_hull_meV_per_atom": 91, "cohesive_energy_eV_per_atom": 4.52, "band_gap_eV": 0.0, "states_at_fermi_level_per_eV_per_atom": 0.35, "unenhanced_sommerfeld_coefficient_mJ_per_K2_per_mol_of_atoms": 0.83, "density_g_per_cm3": 6.8, "volume_Å3_per_atom": 13.24, "magnetic_order": "none", "dimensions_of_bonding": 3, "is_polar": false, "nearest_neighbours_Å": {"Ni–P": 2.18, "Ni–As": 2.38, "Ni–Si": 2.43}, "neighbours": {"Ni1": "4 Si at 2.43 Å and 8 Ni at 2.47 Å [cuboctahedron]", "Ni2": "1 P at 2.18 Å and 5 As (1 at 2.38 and 4 at 2.47 Å) [NiPAs₅ octahedron, angles 80 to 100°]", "Ni3": "2 P at 2.19 Å (104° apart), 6 Ni (4 at 2.43 and 2 at 2.47 Å) and 2 Si at 2.47 Å", "Si": "12 Ni (4 at 2.43 and 8 at 2.47 Å) [cuboctahedron]", "As": "5 Ni (1 at 2.38 and 4 at 2.47 Å) [AsNi₅ square pyramid]", "P": "5 Ni (1 at 2.18 and 4 at 2.19 Å)"}, "shortest_distances_of_other_pairs_Å": {"Si–Si": 3.44}, "lowest_mixture_of_other_formulas": [{"formula": "Ni2P", "space_group": "Fm-3m", "share_of_atoms": 0.375, "formation_energy_eV_per_atom": -0.524, "structure_is_from": "Alexandria"}, {"formula": "Ni6Si2P", "space_group": "P-62m", "share_of_atoms": 0.375, "formation_energy_eV_per_atom": -0.533, "structure_is_by_analogy": true}, {"formula": "NiAs2", "space_group": "Pnnm", "share_of_atoms": 0.25, "formation_energy_eV_per_atom": -0.28, "structure_is_from": "the Materials Project"}], "energy_above_that_mixture_meV_per_atom": 91}, "notes_on_the_results": {"notes": ["Through its 5 As and 1 P, Ni2 shares edges with 8 Ni, and corners with 8 Ni (Ni–P/As–Ni 128 to 160°). Through its 2 P, Ni3 shares corners with 8 Ni (Ni–P–Ni 68 to 128°). That count leaves out Si.", "The formation energy is relative to ferromagnetic fcc Ni, diamond Si, black As (not its usual form) and black P (measured enthalpies usually start from red P or else from white P, which lies higher).", "The Ni₂P in the mixture lies 33 meV per atom below a measured form, which is in space group P-62m (COD 1537576).", "No lower state came from starting with parallel or opposed spins."]}, "run_times": {"relaxation_and_ground_state": ["The learned potential PET-OMat, first guess at the structure, which DFT may not use (12 atoms): 12 s on 4 vCPUs (AMD EPYC).", "r²SCAN single point, 7 runs (12 atoms): from 10 s (200 k-points, light settings) to 27 s (81 k-points, spin-polarised) on 4 vCPUs (Intel Xeon), summing to 2.3 min.", "r²SCAN single point, 3 runs (24 atoms, 100 k-points, spin-polarised, light settings): 12 to 62 s each on 16 vCPUs, summing to 89 s.", "r²SCAN relaxation (12 atoms, 256 k-points, 5 steps): 20 s on 16 vCPUs (Intel Xeon).", "r²SCAN single point with band energies (12 atoms, 256 k-points, bands at 151 k-points): 10 s on 16 vCPUs (AMD EPYC).", "Together these used 42 vCPU-minutes."]}}